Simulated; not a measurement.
{"formula": "Ba2YWO6", "space_group": "P4_2/m", "property": "Bader charges", "method": {"name": "r²SCAN+U (U = 3 eV on W), with Bader's analysis of the density", "program": "our DFT code", "known_error": "In our tests on over 100 crystals, our DFT code's and VASP's mean charges of an element differed by 0.01 e in the median, and by about 0.3 e at most, in perchlorates, where our DFT code's match a calculation with all the electrons."}, "notes": ["A Bader charge is not an oxidation state: in a salt it's usually smaller, and in an alloy it also counts how the atoms share the space.", "Our own script averages the atoms' charges, and gives any maximum of the density on a bond between two like atoms of a non-metal or metalloid to those atoms.", "The values leave out spin–orbit coupling.", "The remaining notes are on the crystal's structure and ground state.", "The crystal's structure is within 0.1 Å of space group I4/m.", "The gap in r²SCAN+U may be too narrow, but a U on Mo or W can also open a gap in a crystal that is really a metal.", "The magnetic orders were compared without spin–orbit coupling, which is strong on W, and can change which is lowest.", "r²SCAN+U can choose the wrong magnetic order, or give one to a crystal that really has none.", "A U can give moments to a compound with one d electron that really has none, as it does the metal SrVO₃, and VO₂, whose ions really pair.", "With a U, an order of the d orbitals can distort a crystal far more than it really does."], "caution": "The crystal's structure or ground state is in some doubt; see the notes after the results.", "structure": {"cell": {"a": 5.934, "c": 8.49}, "sites": [["Ba", "2e", 0, 0, 0.25], ["Ba", "2f", 0.5, 0.5, 0.25], ["Y", "2c", 0, 0.5, 0], ["W", "2d", 0, 0.5, 0.5], ["O", "4i", 0, 0.5, 0.2625], ["O", "4j", 0.2436, 0.2203, 0], ["O", "4j", 0.2885, 0.7533, 0]], "relaxed_in": "r²SCAN+U (U = 3 eV on W)", "starting_structure": "a calculated one from the Materials Project"}, "values": {"mean_charges_e": {"Ba": 1.58, "Y": 2.2, "W": 2.87, "O": -1.37}, "mean_basin_volumes_Å3": {"Ba": 22.8, "Y": 11.8, "W": 9.5, "O": 13.8}}, "ground_state": {"method": "r²SCAN+U", "program": "our DFT code", "energy_above_hull_meV_per_atom": 0, "magnetic_order": "ferromagnetic", "kind_of_order_is_decided_in_this_method": false}, "notes_on_the_results": {"notes": ["The remaining notes are on the crystal's structure and ground state.", "The crystal's relaxation began in space group Pn-3 with 40 atoms in the primitive cell, and didn't keep that symmetry.", "The lowest calculated mixture of competing phases rests on the fitted energy of W, with which that metal's compounds are usually off by 0.1 eV for each of its atoms, and seldom by over 0.3. Alloys and other metal-rich compounds of W are left out in r²SCAN+U, and one of them might lower the mixture.", "The magnetic order is undecided, since the lowest states are too close to rank with confidence.", "The gap depends on the order: in r²SCAN+U and on the same k-points, another state, with opposed spins and no net moment, has a gap that is 0.21 eV wider."]}, "run_times": {"this_property": ["Our DFT code, r²SCAN+U single point with Bader charges (40 atoms, 96 k-points, spin-polarised): 80 s on 16 vCPUs (AMD EPYC)."]}}